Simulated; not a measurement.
{"formula": "LuCuOS", "space_group": "P4/nmm", "property": "orbital make-up of the electronic states", "method": {"name": "r²SCAN, with Löwdin's projections of the states", "program": "our DFT code", "known_error": "In our tests on 61 crystals, our DFT code and VASP agreed within 0.05 eV on a centre and 1 point on a share nine times in ten, but another choice of orbitals often changes a share by 10 to 60% of itself, and typically moves a centre by 0.1 eV, or by 0.3 for an early metal's d and 0.7 for a metal's p."}, "notes": ["Our DFT code projects the states on free atoms' orbitals, made orthogonal by Löwdin's method, and our own script averages over energy, so counts and shares are approximate.", "A shell's centre is the mean energy of the middle 80% of its filled states, over all its element's atoms, and its marks are the means around their 10% and 90% points. Its count includes its share of the bonds, so a formally empty shell has one too.", "What a shell has below the lowest energy that is counted, as in the 2s bands of N, O and F, is left out, so its count can be short.", "Energies are from the valence-band top, and states are counted down to −12 eV. A shell may have gaps between its marks, so its centre is a mean and needn't be a level. Weight in a distant band can pull a mark far out, and the centre too.", "The shares of the highest filled and the lowest empty state are means over any states that are degenerate with them. Those within 0.3 eV can differ, since a flatter band nearby can outweigh that state.", "The d shell of Lu is wide enough to take in part of the neighbours' states, so its weight in the filled states can be too high.", "r²SCAN puts Lu's filled 4f levels too high, so their centre is too shallow.", "These states are calculated without spin–orbit coupling, which would split Lu 4f.", "The remaining notes are on the crystal's structure and ground state.", "r²SCAN puts Cu's and Ag's filled d levels too high, so such a compound's gap is typically 0.6 to 1.1 eV too narrow, and can close."], "caution": "Some of these results are doubtful; see the notes after them.", "values": {"filled_shells": {"Lu 5d": {"electrons_per_atom": 1.3, "centre_eV": -4.46, "lower_mark_eV": -6.1, "upper_mark_eV": -1.9}, "Lu 4f": {"electrons_per_atom": 14.0, "centre_eV": -4.09, "lower_mark_eV": -4.5, "upper_mark_eV": -3.6}, "Cu 3d": {"electrons_per_atom": 9.8, "centre_eV": -2.11, "lower_mark_eV": -4.0, "upper_mark_eV": -0.7}, "O 2p": {"electrons_per_atom": 4.9, "centre_eV": -4.09, "lower_mark_eV": -5.7, "upper_mark_eV": -2.4}, "S 3p": {"electrons_per_atom": 4.9, "centre_eV": -3.92, "lower_mark_eV": -6.1, "upper_mark_eV": -0.6}}, "shares_within_0.3_eV_of_the_valence_band_top_percent": {"S 3p": 46, "Cu 3d": 46, "Lu 5d": 3, "O 2p": 3, "the rest": 3}, "shares_within_0.3_eV_of_the_conduction_band_bottom_percent": {"S 3p": 16, "Lu 5d": 9, "O 2p": 1, "the rest": 74}, "shares_of_the_highest_filled_state_percent": {"S 3p": 51, "Cu 3d": 43, "O 2p": 4, "Lu 5d": 2, "the rest": 1}, "shares_of_the_lowest_empty_state_percent": {"S 3p": 12, "Lu 5d": 7, "the rest": 80}}, "structure": {"origin_choice": 2, "cell": {"a": 3.743, "c": 8.31}, "sites": [["Lu", "2c", 0.25, 0.25, 0.3662], ["Cu", "2a", 0.75, 0.25, 0], ["O", "2b", 0.75, 0.25, 0.5], ["S", "2c", 0.25, 0.25, 0.8208]], "relaxed_in": "r²SCAN", "starting_structure": "a calculated one from the Open Quantum Materials Database"}, "ground_state": {"method": "r²SCAN", "program": "our DFT code", "energy_above_hull_meV_per_atom": 61, "magnetic_order": "none"}, "notes_on_the_results": {"notes": ["The rest of the states lies in shells that aren't named, such as most elements' outer s, or in no orbital, as between the atoms. At the conduction-band bottom it is so large that the named shells are a poor description. Most metals' empty p shells aren't projected on, so their neighbours' counts and shares take in part of that weight."]}, "run_times": {"this_property": ["Our DFT code, r²SCAN single point with density of states (8 atoms, 147 k-points, 1,575-point k-mesh for the density of states): 34 s on 4 vCPUs (Intel Xeon)."]}}